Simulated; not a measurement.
{"formula": "KMo2O6F", "space_group": "C2/c", "property": "effective masses", "method": {"name": "r²SCAN without spin–orbit coupling or phonons, as the bare bands' conductivity masses, averaged over each edge's carriers at 300 K", "program": "The DFT code and BoltzTraP2 26.3.1"}, "notes": ["A carrier's mass is the harmonic mean over directions.", "The distance to the next band is the least at one k-point, among the states within 0.1 eV of the edge.", "Coordinates of k are in the reciprocal axes of the conventional cell.", "The remaining notes are on the crystal's structure and ground state.", "In a wide-gap oxide of Ti, V, Nb, Ta, Mo or W, the gap in r²SCAN is typically 0 to 15% below the measured edge of absorption, by our tests."], "caution": "Some of these results are doubtful; see the notes after them.", "structure": {"cell": {"a": 10.885, "b": 9.826, "c": 5.759, "beta": 116.8}, "sites": [["K", "4e", 0, 0.2105, 0.25], ["Mo", "8f", 0.2116, 0.3941, 0.8726], ["O", "8f", 0.1307, 0.0338, 0.9913], ["O", "8f", 0.1398, 0.4762, 0.5558], ["O", "8f", 0.2495, 0.2736, 0.2096], ["F", "4e", 0, 0.6805, 0.25]], "relaxed_in": "r²SCAN", "starting_structure": "a calculated one from the Alexandria database"}, "values": {"electron_mass_mₑ": 3.9, "electron_masses_by_direction_mₑ": {"at 4° from c": 2.4, "along b": 3.1, "at 4° from the normal to the bc plane": 37}, "electron_density_of_states_mass_mₑ": 7.8, "effective_density_of_conduction_states_at_300_K_per_cm3": 5.4e+20, "conduction_bottom_at": "near k = (0.5, 0, 0.14)", "distance_to_the_next_conduction_band_eV": 0.05, "hole_mass_mₑ": 7.0, "hole_masses_by_direction_mₑ": {"at 26° from the normal to the ab plane": 5.0, "along b": 5.8, "at 5° from [10−1]": 17}, "hole_density_of_states_mass_mₑ": 8.3, "effective_density_of_valence_states_at_300_K_per_cm3": 6.1e+20, "valence_top_at": "Γ", "distance_to_the_next_valence_band_eV": 0.0}, "ground_state": {"method": "r²SCAN", "program": "dft", "energy_above_hull_meV_per_atom": 19, "magnetic_order": "none"}, "notes_on_the_results": {"on_the_method": {"known_error": "We have no test on bands as narrow as its electrons' and holes', whose masses depend strongly on the functional, and whose real carriers often hop as small polarons."}}, "run_times": {"this_property": ["r²SCAN single point with band energies, 5 runs (20 atoms, 36 k-points): from 15 s (bands at 66 k-points) to 29 s (bands at 265 k-points) on 16 vCPUs (Intel Xeon), summing to 1.7 min.", "r²SCAN single point with band energies (20 atoms, 36 k-points, bands at 1 k-point): 18 s on 4 vCPUs (Intel Xeon).", "BoltzTraP2, band interpolation and Boltzmann transport (20 atoms, 11 bands, 586 irreducible k-points): 7 s on 4 vCPUs (Intel Xeon).", "Together these used 29 vCPU-minutes."]}}